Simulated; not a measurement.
{"formula": "Rb3GaF6", "space_group": "P2_1/c", "property": "relaxed structure and formation energy", "method": {"name": "r²SCAN", "program": "dft", "known_error": "On oxides and halides in our tests, it missed measured formation enthalpies by 0.07 eV per atom and volumes by 1% on average. Its competing phases and elements may have used any of our builds. Put on one zero, their energies agreed within 0.13 meV per atom in nine of ten, but about one magnetic run in fifty ended in another state."}, "notes": ["A learned potential took the relaxation's first steps, and DFT finished it. No distortion of lower symmetry was looked for, except any that an order of spins or orbitals brings, so the crystal may be unstable against one.", "The hull is built from a list of measured and predicted phases of these elements, in the same method. Most of those were relaxed by a learned potential and then loosely by DFT, which in a few left the potential's cell as it was.", "A label such as Rb1 counts that element's sites, in the structure's order.", "The formation energy is relative to bcc Rb, α-Ga and F₂ molecules.", "The gap of a halide in r²SCAN is typically 25 to 35% too narrow, by our tests."], "structure": {"cell": {"a": 6.308, "b": 6.395, "c": 10.926, "beta": 124.75}, "sites": [["Rb", "2a", 0, 0, 0], ["Rb", "4e", 0.2589, 0.036, 0.7508], ["Ga", "2d", 0.5, 0, 0.5], ["F", "4e", 0.2276, 0.0229, 0.2946], ["F", "4e", 0.2885, 0.6699, 0.032], ["F", "4e", 0.3755, 0.2434, 0.5406]], "relaxed_in": "r²SCAN", "before_relaxation": {"source": "a calculated one from the Alexandria database", "space_group": "P2_1/c", "cell": {"a": 6.415, "b": 6.508, "c": 11.132, "beta": 124.95}, "sites": [["Rb", "2a", 0, 0, 0], ["Rb", "4e", 0.2575, 0.0375, 0.7503], ["Ga", "2d", 0.5, 0, 0.5], ["F", "4e", 0.2239, 0.0246, 0.2946], ["F", "4e", 0.2878, 0.6667, 0.0335], ["F", "4e", 0.3805, 0.2461, 0.5418]]}}, "values": {"formation_energy_eV_per_atom": -3.04, "energy_above_hull_meV_per_atom": 7, "cohesive_energy_eV_per_atom": 4.08, "band_gap_eV": 6.89, "gap_is_direct": false, "least_direct_gap_eV": 6.94, "density_g_per_cm3": 4.04, "volume_Å3_per_atom": 18.11, "magnetic_order": "none", "dimensions_of_bonding": 3, "is_polar": false, "nearest_neighbours_Å": {"Ga–F": 1.9, "Rb–F": 2.68}, "neighbours": {"Rb1": "6 F (4 at 2.68 and 2 at 2.70 Å) [RbF₆ octahedron]", "Rb2": "10 F (8 at 2.83 to 3.17 and 2 at 3.57 to 3.63 Å) [2 more F at 3.78 to 3.85 Å]", "Ga": "6 F (4 at 1.90 and 2 at 1.91 Å) [GaF₆ octahedron]", "F1": "1 Ga at 1.90 Å and 5 Rb (3 at 2.68 to 2.89 and 2 at 3.57 to 3.63 Å)", "F2": "1 Ga at 1.90 Å and 4 Rb at 2.68 to 3.17 Å", "F3": "1 Ga at 1.91 Å and 4 Rb at 2.70 to 3.15 Å"}, "shortest_distances_of_other_pairs_Å": {"Rb–Ga": 3.72, "Rb–Rb": 3.73}, "lowest_mixture_of_other_formulas": [{"formula": "Rb2GaF5", "space_group": "Pnma", "share_of_atoms": 0.8, "formation_energy_eV_per_atom": -3.056, "structure_is_by_analogy": true}, {"formula": "RbF", "space_group": "Fm-3m", "share_of_atoms": 0.2, "formation_energy_eV_per_atom": -2.87, "structure_is_from": "the Materials Project"}], "energy_above_that_mixture_meV_per_atom": -21}, "notes_on_the_results": {"notes": ["The crystal lies 7 meV per atom above another structure of this formula, one built by analogy with a form of Rb₂KGaF₆, in space group I4/m. That structure has a formation energy of −3.048 eV per atom and 17.6 Å³ per atom, and is listed with 50 atoms in its primitive cell. On its own mesh of k-points, that structure's gap is 6.9 eV in r²SCAN.", "No moments survive from a start with parallel spins.", "The band gap is indirect, from the zone-boundary point k = (0, 0.5, 0.5) to Γ. The least direct gap lies at Γ. Here k is in the reciprocal axes of the conventional cell."]}, "run_times": {"relaxation_and_ground_state": ["The learned potential PET-MAD, first guess at the structure, which DFT may not use (20 atoms): 17 s on 4 vCPUs (Intel Xeon).", "r²SCAN single point (20 atoms, 24 k-points, spin-polarised): 18 s on 4 vCPUs (Intel Xeon).", "r²SCAN single point (20 atoms, 120 k-points): 14 s on 16 vCPUs (Intel Xeon).", "r²SCAN relaxation (20 atoms, 24 k-points, 3 steps): 5 s on 16 vCPUs (Intel Xeon).", "r²SCAN single point with band energies (20 atoms, 24 k-points, bands at 85 k-points): 13 s on 16 vCPUs (Intel Xeon).", "r²SCAN single point with band energies, 2 runs (20 atoms, 24 k-points): 15 s (bands at 10 k-points) and 16 s (bands at 20 k-points) on 4 vCPUs (Intel Xeon).", "Together these used 13 vCPU-minutes."]}}